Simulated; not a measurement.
{"formula": "Cu2CdGeSe3S", "space_group": "Cm", "property": "point defect", "of": {"defect": "Li on Cd's site"}, "method": {"name": "r²SCAN supercell at one k-point, searched from several starting structures in PBEsol, corrected for its size, and set against HSE06's band edges", "program": "VASP 6.6.1, with our DFT code for the band edges and the permittivity, and pydefect 0.10.1 for the correction", "known_error": "Twenty-four acceptors' levels were 0.26 eV from measured ones on average, and mostly too deep; formation energies were 0.5 eV off for Schottky and Frenkel pairs, nearly all in halides, and a like calculation of neutral oxygen vacancies was 0.8 eV off."}, "notes": ["Only the nearest neighbours are listed, so longer bonds may be left out.", "The remaining notes are on the crystal's structure and ground state.", "r²SCAN puts Cu's and Ag's filled d levels too high, so such a compound's gap is typically 0.6 to 1.1 eV too narrow, and can close."], "caution": "Some of these results are doubtful; see the notes after them.", "structure": {"cell": {"a": 8.054, "b": 8.074, "c": 6.76, "beta": 126.05}, "sites": [["Cu", "4b", 0, 0.2356, 0], ["Cd", "2a", 0.4869, 0, 0.4781], ["Ge", "2a", 0.9993, 0, 0.4831], ["Se", "2a", 0.6307, 0, 0.2102], ["Se", "4b", 0.1311, 0.2315, 0.757], ["S", "2a", 0.0929, 0, 0.2239]], "relaxed_in": "r²SCAN", "starting_structure": "a calculated one from the Open Quantum Materials Database"}, "values": {"host_band_gap_eV": 1.02, "stable_charges": [0, -1], "transition_levels": [{"charges": "0/-1", "above_valence_band_eV": 0.04, "below_conduction_band_eV": 0.98, "kind": "shallow acceptor"}], "formation_energy_with_fermi_level_at_valence_band_top_eV": {"0": 0.65, "-1": 0.69}, "formation_energy_with_fermi_level_in_mid_gap_eV": 0.18, "growth_for_these_energies": {"favours_the_defect": "most", "chemical_potentials_from_elements_at_0_K_eV": {"Li": -2.09, "Cd": -1.05}, "in_equilibrium_with": ["the phases into which the crystal would decompose, in its place", "elemental Ge", "solid CdSe from the Materials Project", "solid GeSe₂ from the Materials Project", "solid Li₂CdGeSe₄ from OQMD"]}}, "ground_state": {"method": "r²SCAN", "program": "our DFT code", "energy_above_hull_meV_per_atom": 9, "magnetic_order": "none"}, "notes_on_the_results": {"notes": ["Charges from +1 to −1 were calculated, in a supercell of 48 atoms whose images lie 10.5 Å apart. There, at one mean-value k-point, away from Γ, VASP relaxed ten defect structures with PBEsol, and then, with r²SCAN, the best at each charge that the defect held. A relaxation stops, often at its first step in the second functional, once it is predicted to gain under 4 meV more in the first or 8 meV in the second, and that gain is counted. One that runs out of steps may have up to 50 meV left. The size correction (after Kumagai and Oba) uses a static permittivity of 11.6 to 12.0 by axis, from our DFT code's perturbation theory with r²SCAN. That functional gives this crystal a direct gap of only 0.30 eV, so the permittivity is a rough one, from a coarse k-mesh that avoids the points of high symmetry.", "Aligned by the mean electrostatic potential, HSE06's valence-band top lies 0.56 eV below r²SCAN's, and its conduction-band bottom 0.15 eV above r²SCAN's, whose gap is 0.31 eV with the supercell's settings. Unless it is said below, a deep level stays put while those edges move, so its depth changes by that edge's shift.", "The level (0/−1) is shallow: no deeper state of its hole was found by a search that began in PBEsol, and a hydrogen-like model with a calculated band mass of 0.44 free-electron masses binds it by roughly 0.043 eV.", "At a charge of −1, it has 1 S at 2.46 Å and 3 Se at 2.56 to 2.60 Å, where Cd had 1 S at 2.57 Å and 3 Se at 2.65 Å.", "These energies put the crystal 9 meV per atom above its competing phases of other formulas, which is within the functional's error, so it is taken as level with them, which narrows the chemical potentials' range or fixes them.", "With the Fermi level at the valence-band top, the formation energy is 6.00 eV at a charge of +1. By these runs that charge is never stable, and in a larger cell the defect may not keep it.", "With the Fermi level less than 0.33 eV below the conduction-band bottom its energy is below zero, so it would form until it had pushed the Fermi level back."]}, "run_times": {"this_property": ["Our DFT code, r²SCAN single point (8 atoms, 60 k-points): 16 s on 4 vCPUs (Intel Xeon Platinum 8175M).", "Our DFT code, HSE06 single point with band energies (8 atoms, 80 k-points, bands at 1 k-point): 80 s on 16 vCPUs (AMD EPYC).", "Our DFT code, r²SCAN single point with band energies (8 atoms, 5×5×5 k-mesh, bands at 4 k-points): 15 s on 4 vCPUs (AMD EPYC).", "Our DFT code, r²SCAN DFPT permittivity and Born charges with their ground state (8 atoms, 48 k-points): 2.5 min on 16 vCPUs (AMD EPYC).", "Our DFT code, r²SCAN DFPT Γ-point phonons with their ground state (8 atoms, 48 k-points): 15 min on 16 vCPUs (AMD EPYC).", "pydefect, finite-size charge corrections, 9 runs: 2 s each on 4 vCPUs (AMD EPYC), summing to 18 s.", "Its runs, timed or not, include those on the perfect crystal, and any on an element, but not those behind its hull of competing phases."]}}